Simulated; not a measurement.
{"material": "amorphous SiO₂/largely crystalline HfO₂ with an oxide layer of La", "family": "dipole layers between amorphous silica and largely crystalline hafnia", "design": {"dopant": "La", "codopant": null, "share": 50}, "added_cations_1e14_per_cm2": {"La": 7.26}, "method": "Learned potentials made this structure. NEP89 quenched the two films, and PET-MAD relaxed them, and then, with every mass set to 25 u, melted the middle of the stack at 5000 K, held it at 3200 K for 4.5 ps, cooled it to 1400 K in 9 ps and then to 100 K, and relaxed it. r²SCAN at 500 eV (PAW, Γ point, dipole correction) then relaxed it for up to 12 steps, towards 0.12 eV/Å. Atoms tagged 0 stayed where the potentials put them, and those tagged 2 moved as one body. The undoped stacks' and crystalline oxides' values were calculated beforehand in the DFT code, with the same PAW files. A threshold shift is the vacuum step of a blank, which is the same stack with a layer of HfO₂, less this stack's.", "check_against_measurements": "This method missed its check: for six elements, differences between mean shifts were 0.32 V off, where 0.25 was allowed and predicting no change gives 0.44. That supports a large change's direction, and not its size. The other quantities are unchecked.", "limits": "There is no silicon channel, gate metal or fixed charge, and the layer was put at the interface by hand. The potentials have no explicit long-range electrostatics. PET-MAD's energies favour large dipoles more than r²SCAN's do, so it probably exaggerates differences between layers. The slab's free faces can set its gap. The melt's height is fixed by an assumed volume for each oxide, which the added thickness mostly repeats.", "note": "This is one small glass. Its step scatters from glass to glass by 0.6 to 1.2 V, depending on the layer, so only the mean of many is a prediction. A state's shares are as the DFT code divides it among the atoms, and another division would give other shares.", "zero_of_the_shifts": "The blank only adds HfO₂ to HfO₂, which should shift nothing, yet its vacuum step lies 0.26 ± 0.05 V from that of the stack with no layer, for an unknown cause. So the zero of these shifts is unsure by about that much, and those from the blank were mostly more negative than the measured ones.", "threshold_shift_of_all_cells_V": {"mean": -0.573, "standard_error": 0.06, "cells": 127, "mean_from_the_stack_with_no_layer": -0.309}, "r2SCAN": {"vacuum_step_hafnia_less_silica_eV": -0.524, "slab_gap_eV": 4.324, "highest_filled_state_shares": {"O": 0.95, "Si": 0.0, "Hf": 0.04, "La": 0.0}, "lowest_empty_state_shares": {"O": 0.49, "Si": 0.04, "Hf": 0.18, "La": 0.29}, "threshold_shift_V": -1.178, "largest_force_left_eV_per_angstrom": 0.1, "dopants": {"La": {"effective_coordination_number": 5.52, "oxygen_bond_angstrom": 2.423, "share_of_its_oxygens_on_Si": 0.45, "share_of_its_oxygens_on_Hf": 0.59}}, "Si_O_Si_bridges": 42, "oxygens_on_one_Si": 12, "O_O_bonds": 0}, "structure_from_the_learned_potentials": {"cell_angstrom": [10.5, 10.5, 29.0], "elements": "O O O O O Si Si Si Si O Si Si O O O O O O O O Si Si O O Si Si O O O O Si O O Si Si O O Si O O Si Si Si Si O Si O O O O O O Si Si O O O Si O O O O O Si O O O O O Si O O Hf O Hf Hf Hf Hf O O O O O O O O O O O Hf O O O O O O O O O O O O O O Hf Hf Hf O O O O O Hf Hf Hf O O O O O Hf Hf Hf Hf Hf Hf O Hf O Hf Hf O O O O O Hf Hf O O Hf O O O O O La O O O O La O La O O La La La La O O La O", "tags": "01101001111001001110010101100011110000111111101110000111000000000011100122111121112121122122212112121221121221212121121212212222112211112122211211111111111111111111", "positions_angstrom": [[1.5, 6.109, 8.49], [8.739, 1.608, 12.016], [6.377, 8.781, 13.906], [9.453, 1.032, 5.163], [8.244, 5.117, 14.743], [4.208, 8.184, 6.168], [9.647, 2.476, 5.958], [9.553, 5.308, 13.797], [0.332, 7.13, 11.827], [3.989, 7.662, 12.381], [8.013, 4.565, 9.388], [3.072, 6.487, 8.357], [7.533, 4.379, 7.86], [9.705, 3.715, 13.315], [8.498, 3.562, 5.545], [2.8, 2.696, 7.482], [2.266, 1.407, 9.807], [0.829, 2.491, 11.63], [6.322, 6.008, 12.765], [9.347, 2.106, 7.521], [7.524, 4.675, 6.273], [10.094, 2.3, 12.638], [7.769, 8.031, 7.602], [3.488, 2.188, 12.026], [6.704, 9.218, 7.632], [10.486, 6.607, 8.843], [0.291, 5.764, 14.7], [3.265, 4.152, 5.398], [8.193, 6.123, 5.889], [9.105, 8.671, 5.362], [2.132, 1.493, 11.43], [5.089, 1.369, 14.102], [9.093, 0.607, 9.677], [6.175, 1.242, 15.377], [9.963, 10.041, 5.675], [0.976, 9.902, 5.155], [5.645, 8.907, 6.447], [2.952, 1.328, 8.347], [4.868, 10.14, 11.188], [1.802, 0.189, 12.282], [5.805, 4.891, 11.747], [3.326, 6.531, 11.44], [8.166, 1.667, 10.505], [4.467, 2.639, 13.213], [9.332, 5.514, 9.251], [2.338, 2.895, 5.926], [5.59, 10.467, 16.248], [3.542, 6.904, 9.856], [6.75, 5.011, 10.375], [3.351, 7.867, 7.522], [0.69, 3.065, 5.794], [9.98, 10.101, 7.297], [4.397, 5.188, 6.036], [5.422, 0.193, 9.816], [6.055, 9.282, 9.139], [5.768, 3.448, 12.573], [5.934, 4.643, 5.833], [2.359, 10.478, 5.77], [3.961, 5.355, 7.605], [3.424, 9.337, 5.348], [2.252, 0.192, 7.403], [2.692, 1.472, 5.176], [4.458, 0.77, 8.611], [8.807, 7.499, 6.495], [10.143, 7.243, 7.358], [4.354, 6.725, 5.422], [0.045, 7.492, 10.229], [8.478, 3.163, 10.012], [6.627, 1.267, 10.213], [9.003, 0.622, 8.078], [7.481, 0.161, 7.649], [1.757, 6.298, 11.812], [3.968, 4.975, 23.416], [5.118, 3.224, 23.841], [8.272, 8.525, 19.73], [5.536, 3.183, 18.295], [0.216, 6.658, 18.677], [0.784, 10.01, 13.944], [10.368, 3.233, 23.845], [9.446, 8.109, 17.989], [1.563, 3.226, 20.16], [4.122, 3.266, 19.816], [2.676, 3.231, 23.791], [9.346, 6.695, 20.125], [5.438, 4.975, 22.027], [1.681, 1.589, 18.169], [3.839, 6.492, 15.118], [5.437, 8.477, 22.024], [10.364, 10.232, 23.84], [5.552, 10.296, 18.519], [7.922, 10.231, 23.79], [7.964, 8.48, 21.833], [5.439, 1.478, 22.022], [9.454, 1.812, 17.841], [2.673, 10.228, 23.787], [9.323, 10.265, 19.637], [1.626, 8.137, 18.114], [2.717, 1.483, 21.832], [9.546, 4.981, 18.132], [2.715, 8.482, 21.828], [1.654, 10.163, 20.086], [5.115, 10.227, 23.837], [5.112, 6.725, 23.839], [6.948, 8.73, 18.161], [5.742, 6.992, 18.258], [1.303, 10.233, 22.314], [2.938, 1.403, 19.746], [7.966, 4.979, 21.835], [10.364, 6.73, 23.841], [7.702, 0.858, 15.056], [7.921, 6.734, 23.79], [6.6, 4.994, 18.16], [6.556, 3.227, 22.315], [8.248, 1.509, 19.688], [1.306, 3.234, 22.316], [6.828, 10.22, 20.208], [6.18, 7.097, 16.289], [7.968, 1.483, 21.834], [10.444, 1.395, 13.943], [7.925, 3.231, 23.792], [2.941, 4.909, 19.735], [3.965, 8.476, 23.413], [9.216, 8.48, 23.418], [8.117, 4.946, 19.688], [6.552, 6.727, 22.316], [9.219, 4.98, 23.419], [2.671, 6.732, 23.783], [3.971, 1.477, 23.416], [4.373, 8.598, 18.055], [0.332, 3.261, 18.451], [6.554, 10.228, 22.315], [0.187, 8.482, 22.028], [4.049, 4.088, 17.202], [4.133, 10.22, 19.971], [2.321, 10.211, 15.215], [9.351, 3.237, 19.948], [9.219, 1.482, 23.419], [2.932, 8.459, 19.635], [0.189, 1.486, 22.028], [2.716, 4.977, 21.83], [1.301, 6.731, 22.312], [10.019, 9.626, 15.498], [4.253, 1.408, 18.064], [0.187, 4.981, 22.026], [6.202, 2.744, 16.066], [9.596, 6.181, 12.394], [9.039, 2.719, 15.663], [0.82, 3.169, 16.322], [6.813, 3.284, 20.128], [3.692, 3.516, 14.35], [4.209, 5.14, 11.479], [4.269, 8.627, 14.87], [6.829, 6.821, 20.044], [0.311, 10.089, 17.77], [1.588, 5.066, 18.209], [4.092, 6.515, 19.434], [7.821, 8.879, 15.741], [5.845, 5.151, 15.089], [2.175, 5.176, 15.756], [6.122, 8.288, 11.773], [6.798, 1.475, 18.298], [1.612, 6.713, 20.234], [2.961, 1.886, 16.14], [0.404, 8.394, 12.814]]}, "structure_after_r2SCAN": {"cell_angstrom": [10.5, 10.5, 29.0], "elements": "O O O O O Si Si Si Si O Si Si O O O O O O O O Si Si O O Si Si O O O O Si O O Si Si O O Si O O Si Si Si Si O Si O O O O O O Si Si O O O Si O O O O O Si O O O O O Si O O Hf O Hf Hf Hf Hf O O O O O O O O O O O Hf O O O O O O O O O O O O O O Hf Hf Hf O O O O O Hf Hf Hf O O O O O Hf Hf Hf Hf Hf Hf O Hf O Hf Hf O O O O O Hf Hf O O Hf O O O O O La O O O O La O La O O La La La La O O La O", "tags": "01101001111001001110010101100011110000111111101110000111000000000011100122111121112121122122212112121221121221212121121212212222112211112122211211111111111111111111", "positions_angstrom": [[1.5, 6.109, 8.49], [8.785, 1.723, 11.999], [6.418, 8.734, 13.734], [9.453, 1.032, 5.163], [8.238, 4.892, 14.533], [4.208, 8.184, 6.168], [9.647, 2.476, 5.958], [9.576, 5.273, 13.716], [0.312, 7.067, 11.744], [3.908, 7.596, 12.38], [8.019, 4.577, 9.371], [3.072, 6.487, 8.357], [7.533, 4.379, 7.86], [10.042, 3.729, 13.306], [8.498, 3.562, 5.545], [2.8, 2.696, 7.482], [2.182, 1.345, 9.729], [0.918, 2.48, 11.54], [6.302, 5.974, 12.685], [9.347, 2.106, 7.521], [7.524, 4.675, 6.273], [10.212, 2.301, 12.567], [7.769, 8.031, 7.602], [3.591, 2.173, 11.764], [6.704, 9.218, 7.632], [10.489, 6.596, 8.82], [0.166, 5.952, 14.676], [3.265, 4.152, 5.398], [8.193, 6.123, 5.889], [9.105, 8.671, 5.362], [2.189, 1.465, 11.332], [5.165, 1.251, 13.817], [9.107, 0.625, 9.678], [6.246, 1.097, 15.085], [9.963, 10.041, 5.675], [0.976, 9.902, 5.155], [5.645, 8.907, 6.447], [2.952, 1.328, 8.347], [4.818, 10.133, 11.144], [1.926, 0.163, 12.194], [5.8, 4.876, 11.65], [3.295, 6.474, 11.415], [8.173, 1.688, 10.503], [4.552, 2.543, 12.987], [9.342, 5.506, 9.228], [2.338, 2.895, 5.926], [5.665, 10.336, 15.958], [3.551, 6.894, 9.849], [6.735, 5.052, 10.292], [3.351, 7.867, 7.522], [0.69, 3.065, 5.794], [9.98, 10.101, 7.297], [4.397, 5.188, 6.036], [5.421, 0.197, 9.808], [6.05, 9.282, 9.126], [5.84, 3.403, 12.408], [5.934, 4.643, 5.833], [2.359, 10.478, 5.77], [3.961, 5.355, 7.605], [3.424, 9.337, 5.348], [2.252, 0.192, 7.403], [2.692, 1.472, 5.176], [4.458, 0.77, 8.611], [8.807, 7.499, 6.495], [10.143, 7.243, 7.358], [4.354, 6.725, 5.422], [0.028, 7.504, 10.177], [8.461, 3.174, 9.982], [6.642, 1.245, 10.224], [9.003, 0.622, 8.078], [7.481, 0.161, 7.649], [1.718, 6.199, 11.741], [4.233, 4.782, 23.025], [5.383, 3.031, 23.45], [8.505, 8.335, 19.351], [5.752, 2.999, 18.071], [0.429, 6.477, 18.279], [0.889, 9.937, 13.786], [10.633, 3.04, 23.454], [9.635, 7.927, 17.619], [1.831, 3.065, 19.76], [4.392, 3.035, 19.608], [2.941, 3.038, 23.4], [9.586, 6.499, 19.742], [5.704, 4.782, 21.636], [1.891, 1.414, 17.827], [3.869, 6.241, 14.977], [5.703, 8.284, 21.633], [10.63, 10.04, 23.448], [5.762, 10.118, 18.182], [8.188, 10.038, 23.399], [8.23, 8.288, 21.442], [5.704, 1.285, 21.631], [9.67, 1.617, 17.535], [2.938, 10.035, 23.396], [9.554, 10.068, 19.289], [1.846, 7.934, 17.711], [2.982, 1.29, 21.441], [9.721, 4.769, 17.737], [2.981, 8.289, 21.436], [1.885, 9.968, 19.701], [5.38, 10.034, 23.446], [5.378, 6.532, 23.448], [7.13, 8.537, 17.811], [5.932, 6.79, 17.962], [1.569, 10.04, 21.923], [3.167, 1.213, 19.398], [8.232, 4.786, 21.444], [10.629, 6.537, 23.45], [7.777, 0.765, 14.777], [8.187, 6.541, 23.399], [6.817, 4.817, 17.785], [6.822, 3.034, 21.924], [8.49, 1.31, 19.323], [1.572, 3.041, 21.925], [7.072, 10.038, 19.824], [6.266, 6.958, 15.97], [8.233, 1.29, 21.443], [10.54, 1.307, 13.796], [8.19, 3.038, 23.401], [3.228, 4.69, 19.229], [4.231, 8.283, 23.022], [9.481, 8.287, 23.027], [8.366, 4.77, 19.308], [6.818, 6.534, 21.924], [9.484, 4.787, 23.028], [2.937, 6.539, 23.392], [4.236, 1.284, 23.024], [4.561, 8.418, 17.653], [0.556, 3.089, 18.122], [6.82, 10.036, 21.924], [0.453, 8.289, 21.637], [4.188, 4.117, 17.267], [4.363, 10.015, 19.613], [2.388, 10.053, 15.109], [9.597, 3.06, 19.608], [9.485, 1.289, 23.028], [3.137, 8.249, 19.256], [0.454, 1.293, 21.637], [2.982, 4.784, 21.439], [1.567, 6.538, 21.921], [10.087, 9.579, 15.272], [4.471, 1.274, 17.766], [0.452, 4.788, 21.635], [6.155, 2.575, 15.82], [9.575, 6.116, 12.293], [9.101, 2.573, 15.492], [0.976, 2.987, 15.997], [7.072, 3.096, 19.745], [3.747, 3.377, 14.135], [4.192, 5.09, 11.426], [4.354, 8.392, 14.925], [7.08, 6.626, 19.675], [0.542, 9.907, 17.447], [1.739, 4.884, 17.802], [4.329, 6.392, 19.166], [7.968, 8.703, 15.453], [5.877, 4.956, 14.934], [2.11, 4.985, 15.338], [6.036, 8.233, 11.662], [7.031, 1.285, 17.931], [1.837, 6.521, 19.82], [3.143, 1.688, 15.862], [0.389, 8.352, 12.683]]}, "run_times": ["melt and quench of 2 cells with the learned potential PET-MAD, 64 runs (164 atoms): 2,375 to 5,383 s each on 4 vCPUs (AMD EPYC, Intel Xeon).", "r²SCAN relaxation, 128 runs (164 atoms): 133 to 978 s each on 16 vCPUs (AMD EPYC, Intel Xeon).", "HSE06 single point, 4 runs (164 atoms): 462 to 799 s each on 16 vCPUs (AMD EPYC, Intel Xeon)."]}